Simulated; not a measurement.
{"formula": "LaPdAl", "space_group": "P-62m", "property": "optical response and colour of a metal", "method": {"name": "r²SCAN", "program": "dft", "known_error": "In our tests on 21 metals, its reflectance near 633 nm missed the measured one by 4 percentage points in the median, but by 19 to 28 in copper, TiN and AuAl₂, and in an earlier test by 38 in VN."}, "notes": ["The spectrum is that of independent particles, without local fields or spin–orbit coupling. The free electrons' damping isn't calculated, but taken as 0.1 eV. The transitions between bands are smeared by 0.1 eV, and their lifetimes, which would smooth peaks and dips, are left out.", "A reflectance is a flat surface's at normal incidence, and the colour is that of its mirror reflection in daylight. They and ε are means over polarisations. The film is free-standing and has that mean ε, and the sunlight is AM1.5G. The sphere is far smaller than the wavelength, and a value for a range is a mean over photon energy. The dip is the lowest clear local minimum from 390 to 750 nm, and its place is only rough.", "r²SCAN misplaces the f levels of La, so the transitions from or to them are unreliable.", "The lowest plasmon is taken as the first energy at which ε₁ rises through zero with an ε₂ under 2, or under 5 if that zero is sharp. The strongest peak of energy loss can lie far higher. Over 8 eV ε₁ often grazes zero, so the plasmon can be many eV wide, and another zero could have counted. Its energy hasn't been tested against measurement."], "values": {"unscreened_plasma_energy_of_free_electrons_eV": 3.04, "least_unscreened_plasma_energy_over_polarisations_eV": 2.57, "polarisation_of_plasmon_and_onset": "along c", "lowest_plasmon_eV": 12.81, "interband_onset_eV": null, "reflectance_percent": {"450 nm": 47, "550 nm": 58, "633 nm": 53, "650 nm": 54}, "permittivity_at_633_nm": {"ε1": -0.55, "ε2": 19}, "dip_in_reflectance": {"wavelength_nm": 620, "reflectance_percent": 53}, "interband_ε2": {"0.5 eV": 71, "0.75 eV": 49, "1 eV": 33, "1.25 eV": 28, "1.5 eV": 24, "2 eV": 19, "3 eV": 11, "5 eV": 8.2}, "plasmonic_quality_−ε1/ε2_at_633_nm": 0.03, "colour_CIELAB": {"L*": 80, "a*": -6, "b*": 8, "C*": 11}, "sunlight_absorbed_by_an_opaque_piece_percent": 42, "daylight_through_a_10_nm_film_percent": 24, "width_of_hyperbolic_range_eV": 0.0, "absorption_of_a_small_sphere_in_water_um2_per_um3": {"400 to 700 nm": 19, "700 to 1350 nm": 5.7}, "mean_interband_ε2_from_800_to_2500_nm": 39}, "structure": {"cell": {"a": 7.31, "c": 4.286}, "sites": [["La", "3f", 0.4222, 0, 0], ["Pd", "1a", 0, 0, 0], ["Pd", "2d", "1/3", "2/3", 0.5], ["Al", "3g", 0.7777, 0, 0.5]], "relaxed_in": "r²SCAN", "starting_structure": "a calculated one from the Alexandria database"}, "ground_state": {"method": "r²SCAN", "program": "dft", "energy_above_hull_meV_per_atom": 0, "magnetic_order": "none"}, "notes_on_the_results": {"notes": ["The free electrons' plasma energy is 3.04 eV (2.6 across c and 3.8 along c). The plasmon is given for light polarised along c, where the crystal conducts best. That polarisation's ε₁ first rises through zero at 1.43 eV, but with an ε₂ of 18 that is too damped to count as a plasmon. The lowest zero that is sharp, or has little loss, is the plasmon at 12.81 eV.", "For light polarised along c, the ε₂ of the transitions between bands is already over 1 at 0.3 eV, the lowest energy that is looked at, so no onset is given. A clear window, in which it stays under 1 just above the plasmon, is looked for only where the plasmon lies under 5 eV.", "At 633 nm, depending on the polarisation, it reflects 52% across c and 55% along c, a contrast of 4 points by the unrounded values.", "The absorption of a small sphere of it in water has no strong, clear peak between 0.5 and 5 eV, but rises to 61 μm² per μm³ by 5 eV. The sphere's plasmon needs ε₁ near −3.5 and a small ε₂.", "From 2.64 eV to 4.10 eV, ε₁ is negative for one polarisation and positive for another, and that is the widest of several such stretches. But to count as hyperbolic it has to be larger in size than ε₂ in both, and no such range is 0.05 eV wide. Within that stretch it comes nearest at 2.89 eV, where ε is −1.7 + 10i across c and 1.7 + 10i along c."]}, "run_times": {"this_property": ["r²SCAN single point with independent-particle optics (9 atoms, 360 k-points, 158 bands, k·p interpolation between the k-points): 1.8 min on 4 vCPUs (AMD EPYC)."]}}